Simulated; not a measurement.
{"formula": "LaAuO3", "space_group": "Pbcm", "property": "surface energy and band edges", "of": {"face": "(0 1 0)", "termination": "LaO2, with Au at 1.18 Å beneath it as cut"}, "method": {"name": "r²SCAN on a slab, with HSE06 for the band edges that are marked so", "program": "dft", "known_error": "In our tests on ten faces, ionisation energies were on average 0.4 eV off in HSE06 and 0.8 in r²SCAN, and up to 1.1 and 1.7 too low (MgO), and seven faces' affinities 0.3 and 0.4 eV off on average, and up to 0.9 and 1.2; the surface energy is untested."}, "notes": ["The band edges are the crystal's own, and leave out the face's states in the gap.", "The cut breaks 17.3 La–O (2.53 Å) bonds per nm², for the two new faces together.", "The slab is bare and stoichiometric. A learned potential (PET-OMat) chose its cut and starting positions, from which r²SCAN relaxed it, with its middle held. A reconstruction may have been missed.", "The values leave out spin–orbit coupling.", "The remaining notes are on the crystal's structure and ground state.", "In our tests on compounds of Rh, Ir, Pd, Pt or Au with oxygen or a halogen, the gap in r²SCAN was typically 30 to 50% narrower than HSE06's, which may itself be too wide."], "caution": "Some of these results are doubtful; see the notes after them.", "structure": {"cell": {"a": 4.045, "b": 13.111, "c": 5.705}, "sites": [["La", "4d", 0.235, 0.0818, 0.25], ["Au", "4d", 0.428, 0.8295, 0.25], ["O", "4c", 0.3311, 0.25, 0], ["O", "8e", 0.2438, 0.5795, 0.5061]], "relaxed_in": "r²SCAN", "starting_structure": "a measured one from the Crystallography Open Database", "slab": {"atoms": 40, "thickness_A": 26.2, "surface_cell": {"a": 4.04, "b": 5.71, "gamma": 90.0}}}, "values": {"surface_energy_J_per_m2": 0.93, "ionisation_energy_eV": 5.32, "electron_affinity_eV": 3.07, "ionisation_energy_hse06_eV": 6.13, "electron_affinity_hse06_eV": 2.62, "gap_at_face_eV": 2.07, "filled_surface_states_above_valence_top_eV": 0.18, "tensile_surface_stress_averaged_over_directions_N_per_m": 1.5, "outer_atoms_move_out_from_slab_middle_A": {"La": -0.21, "O": -0.02}}, "ground_state": {"method": "r²SCAN", "program": "dft", "energy_above_hull_meV_per_atom": 0, "magnetic_order": "none"}, "notes_on_the_results": {"notes": ["Those differ slightly, which adds to the error of any difference between the runs, and can by itself fail a check."]}, "run_times": {"this_property": ["The learned potential PET-OMat, first guess at the structure, which DFT may not use (20 atoms): 10 s on 4 vCPUs (AMD EPYC).", "The learned potential PET-OMat, screening and relaxations of candidate slabs, 3 runs (at most 128 atoms): from 51 s (1 face) to 10 min (14 faces) on 16 vCPUs (AMD EPYC), summing to 13 min.", "r²SCAN relaxation in a fixed cell, 2 runs (cell with vacuum): 22 s (20 atoms, 12 k-points, 5 steps) and 92 s (60 atoms, 6 k-points, 7 steps) on 4 vCPUs (Intel Xeon 6975P-C).", "r²SCAN relaxation in a fixed cell, 4 runs (cell with vacuum): from 21 s (40 atoms, 12 k-points, 4 steps) to 1.9 min (100 atoms, 6 k-points, 7 steps) on 16 vCPUs, summing to 4.1 min.", "r²SCAN single point, 8 runs: from 13 s (20 atoms, 9 k-points, cell with vacuum) to 5.1 min (60 atoms, 8 k-points, cell with vacuum) on 4 vCPUs, summing to 9.3 min.", "r²SCAN single point, 4 runs (cell with vacuum): from 17 s (40 atoms, 20 k-points) to 78 s (100 atoms, 8 k-points) on 16 vCPUs (AMD EPYC), summing to 3.0 min.", "r²SCAN single point with band energies, 3 runs (cell with vacuum): from 40 s (40 atoms, 20 k-points, bands at 33 k-points) to 2.1 min (100 atoms, 8 k-points, bands at 18 k-points) on 16 vCPUs (AMD EPYC), summing to 4.9 min.", "r²SCAN single point with band energies, 2 runs (20 atoms, bands at 1 k-point): 16 s (30 k-points) and 17 s (32 k-points) on 4 vCPUs (AMD EPYC).", "HSE06 single point with band energies (20 atoms, 32 k-points, bands at 5 k-points): 40 s on 16 vCPUs (AMD EPYC).", "HSE06 single point, 2 runs (cell with vacuum): 1.8 min (20 atoms, 9 k-points) and 22 min (60 atoms, 3 k-points) on 16 vCPUs (AMD EPYC).", "HSE06 single point (60 atoms, 3 k-points, cell with vacuum): 62 s on 16 vCPUs (AMD EPYC).", "Together these used 14 vCPU-hours.", "These runs were for 3 cuts of its faces together."]}}